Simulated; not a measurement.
{"formula": "C27H33N3O5", "space_group": "P1", "property": "refractive index and optical absorption", "method": {"name": "r²SCAN+rVV10 by independent particles, moved to HSE06's gap, without excitons, local fields, phonons or spin–orbit coupling", "program": "dft", "known_error": "In our tests on three crystals of molecules or rare-gas atoms the refractive index was 6 to 9% too high, partly because their relaxed cells are denser than the measured ones."}, "notes": ["Local fields, which are strong in a molecule or a molecular ion, would lower the index most along its bonds, and can halve the birefringence, though they hardly changed a carbonate's.", "The onsets rest on HSE06's gap, which is too narrow in such crystals, and leave out excitons, which lower a real edge and so take back much of that error, or reverse it. In our two tests, that gap lay 0.3 and 0.4 eV above the measured edge of absorption.", "Coordinates of k are in the reciprocal axes of the conventional cell.", "The remaining notes are on the crystal's structure and ground state.", "In a crystal of molecules, the gap in r²SCAN+rVV10 was typically 35 to 45% narrower than by G₀W₀ in our tests."], "caution": "Some of these results are doubtful; see the notes after them.", "values": {"refractive_index_at_long_wavelengths": 1.72, "electronic_permittivity": 2.96, "refractive_index_at_589_nm": 1.76, "refractive_index_at_589_nm_by_polarisation": {"at 42° from a": 1.61, "at 19° from c": 1.76, "at 35° from b": 1.91}, "birefringence_at_long_wavelengths": 0.248, "birefringence_at_589_nm": 0.302, "abbe_number": 22, "onset_of_direct_absorption_at_1_per_μm_eV": 3.83, "onset_above_band_gap_eV": 0.0, "onset_of_direct_absorption_at_10_per_μm_eV": 3.83, "direct_absorption_at_589_nm_per_μm": 0, "efficiency_of_an_ideal_solar_cell_0.5_μm_thick_by_direct_absorption_percent": 0.2}, "structure": {"cell": {"a": 6.879, "b": 8.108, "c": 10.691, "alpha": 93.68, "beta": 106.44, "gamma": 96.58}, "sites": [["C", "1a", 0, 0, 0], ["C", "1a", -0.0171, 0.5777, 0.4741], ["C", "1a", 0.0123, 0.5588, 0.0054], ["C", "1a", 0.0304, 0.4709, 0.5914], ["C", "1a", 0.0722, 0.3362, 0.3997], ["C", "1a", 0.096, 0.6285, 0.8101], ["C", "1a", 0.096, 0.3207, 0.5325], ["C", "1a", 0.1477, 0.8125, 0.8662], ["C", "1a", 0.1352, 0.2257, 0.3199], ["C", "1a", 0.2, 0.567, 0.7116], ["C", "1a", 0.1938, 0.1919, 0.5884], ["C", "1a", 0.2316, 0.0963, 0.3783], ["C", "1a", 0.2648, 0.0794, 0.5124], ["C", "1a", 0.381, 0.95, 0.5669], ["C", "1a", 0.4259, 0.7363, 0.2675], ["C", "1a", 0.4638, 0.8967, 0.3577], ["C", "1a", 0.4735, 0.8636, 0.4956], ["C", "1a", 0.4908, 0.2936, 0.0743], ["C", "1a", 0.6313, 0.4319, 0.5308], ["C", "1a", 0.6585, 0.0032, 0.3532], ["C", "1a", 0.7365, 0.6245, 0.8261], ["C", "1a", 0.7904, 0.7763, 0.0582], ["C", "1a", 0.7962, 0.9596, 0.0295], ["C", "1a", 0.8293, 0.2823, 0.7083], ["C", "1a", 0.8323, 0.4424, 0.6399], ["C", "1a", 0.8652, 0.6044, 0.7319], ["C", "1a", 0.8863, 0.6987, 0.9609], ["H", "1a", 0.1259, 0.0364, 0.0895], ["H", "1a", 0.1198, 0.2455, 0.2186], ["H", "1a", 0.204, 0.431, 0.9294], ["H", "1a", 0.2235, 0.1778, 0.692], ["H", "1a", 0.2823, 0.6725, 0.6811], ["H", "1a", 0.3097, 0.4844, 0.7546], ["H", "1a", 0.296, 0.652, 0.2758], ["H", "1a", 0.3426, 0.1449, 0.913], ["H", "1a", 0.3932, 0.9287, 0.6678], ["H", "1a", 0.3956, 0.766, 0.166], ["H", "1a", 0.4425, 0.199, 0.1319], ["H", "1a", 0.4664, 0.4149, 0.1134], ["H", "1a", 0.568, 0.7709, 0.5363], ["H", "1a", 0.5024, 0.4139, 0.5714], ["H", "1a", 0.5624, 0.674, 0.2924], ["H", "1a", 0.654, 0.2967, 0.0847], ["H", "1a", 0.6247, 0.7098, 0.7934], ["H", "1a", 0.6213, 0.5443, 0.4803], ["H", "1a", 0.6117, 0.3263, 0.458], ["H", "1a", 0.646, 0.028, 0.2524], ["H", "1a", 0.6362, 0.7139, 0.0461], ["H", "1a", 0.6538, 0.5063, 0.8388], ["H", "1a", 0.6839, 0.1216, 0.4132], ["H", "1a", 0.6688, 0.9735, 0.9442], ["H", "1a", 0.7126, 0.2752, 0.7599], ["H", "1a", 0.7903, 0.9382, 0.39], ["H", "1a", 0.788, 0.0417, 0.1118], ["H", "1a", 0.7906, 0.1736, 0.6359], ["H", "1a", 0.849, 0.7052, 0.6679], ["H", "1a", 0.8838, 0.7672, 0.1584], ["H", "1a", 0.9759, 0.2715, 0.7783], ["H", "1a", 0.9739, 0.5229, 0.2755], ["H", "1a", 0.9998, 0.0958, 0.933], ["O", "1a", 0.0024, 0.4777, 0.0976], ["O", "1a", 0.2752, 0.9194, 0.8454], ["O", "1a", 0.2895, -0.0152, 0.3003], ["O", "1a", 0.3718, 0.2651, 0.9396], ["O", "1a", 0.9379, 0.7188, 0.4751], ["N", "1a", -0.0061, 0.4835, 0.3662], ["N", "1a", 0.0242, 0.8404, 0.9393], ["N", "1a", 0.1258, 0.5318, 0.9244]], "relaxed_in": "r²SCAN+rVV10", "starting_structure": "a measured one from the Crystallography Open Database"}, "ground_state": {"method": "r²SCAN+rVV10", "program": "dft", "energy_above_hull_meV_per_atom": 150, "magnetic_order": "none"}, "notes_on_the_results": {"notes": ["Every transition is moved up by 0.76 eV, which makes the least direct gap 3.83 eV, as in HSE06. That is also its band gap.", "The transition across r²SCAN+rVV10's least direct gap, at the zone-boundary point k = (−0.5, 0.5, 0.5), is weak: its Kane energy 2|p|²/m is 0.98 eV, as a mean over polarisations. The first transition at that point whose mean Kane energy is 1 eV or more lies 1.05 eV higher. But absorption is strong just above that gap, so the transition across the least direct gap doesn't describe the edge.", "Some polarisation reaches 1 per μm at 3.83 eV, but from 4.66 to 4.82 eV none does, and only at 5.39 eV do they all. The first polarisation lies at 27° from b and the last at 29° from a, 90° apart. In between, the strongest absorption falls back to 0.00 per μm, at 4.74 eV.", "Up to 11 eV, the mean ε₂, smoothed by 0.1 eV, has peaks of 1.7 at 4.0 eV, 1.4 at 4.4 eV, 1.9 at 5.0 eV and 1.5 at 6.2 eV.", "A weaker band lies below the main absorption, and the onset at 1 per μm may be either's."]}, "run_times": {"this_property": ["HSE06 single point with band energies (68 atoms, 12 k-points, bands at 6 k-points): 64 s on 16 vCPUs (Intel Xeon).", "r²SCAN+rVV10 single point with independent-particle optics (68 atoms, 36 k-points, 241 bands, k·p interpolation between the k-points): 2.0 min on 16 vCPUs (Intel Xeon).", "r²SCAN+rVV10 single point with independent-particle optics (68 atoms, 36 k-points, 1 k-point for the optics, 91 empty bands): 83 s on 16 vCPUs (Intel Xeon).", "Together these used 71 vCPU-minutes."]}}